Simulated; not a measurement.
{"formula": "Ta6V5Ru", "space_group": "Immm", "property": "magnetic ground state among collinear orders", "method": {"name": "r²SCAN", "program": "dft", "known_error": "On metals of V to Ni other than oxides and halides in our tests, it told rightly whether a magnet has a net moment or is an antiferromagnet in 82 of 96, made strong magnets' net moments 14% too large on average, and gave moments to 13 of 22 that have no magnetic order. Its competing phases and elements may have used any of our builds. Put on one zero, their energies agreed within 0.13 meV per atom in nine of ten, but about one magnetic run in fifty ended in another state."}, "notes": ["The moments are spins alone, and a site's is that within a sphere whose radius is about 0.4 of its atom's shortest bond.", "A label such as Ta1 counts that element's sites, in the structure's order.", "The values with spin–orbit coupling rest on a further run, with no atom moved and the spins started along c. All the others leave it out.", "Moments that are too large can reverse the polarisation's sign, as they do in iron.", "In our tests r²SCAN made most magnetic metals' net moments too large, a few by over half. A weak moment can be several times too large, and even a large one may not be real."], "caution": "Some of these results are doubtful; see the notes after them.", "values": {"magnetic_order": "ferrimagnetic", "kind_of_order_is_decided_in_this_method": false, "net_moment_μB_per_formula_unit": 0.28, "magnetisation_T": 0.017, "site_moments_μB": {"Ta1": -0.04, "Ta2": -0.04, "V1": 0.77, "V2": -1.05, "V3": 0.94, "Ru": 0.03}, "spin_polarisation_at_fermi_level_percent": -10, "with_spin_orbit": {"sizes_of_spin_moments_μB": {"V": {"from": 0.79, "to": 1.06}}, "net_spin_moment_μB_per_formula_unit": 0.34}, "without_it_on_the_same_k_points": {"sizes_of_spin_moments_μB": {"V": {"from": 0.78, "to": 1.02}}, "net_spin_moment_μB_per_formula_unit": 0.39}, "list_of_orders": [{"order": "the ground state's order (spins opposed in all of the V1–V2 pairs at 3.15 Å, all of the V2–V3 pairs at 3.15 Å, all at 3.17 Å and none of the V3–V3 pairs at 4.45 Å)", "energy_meV_per_magnetic_atom": 0}, {"order": "spins opposed in all of the V1–V2 pairs at 3.15 Å, none of the V2–V3 pairs at 3.15 Å, all at 3.17 Å and all of the V3–V3 pairs at 4.45 Å", "energy_meV_per_magnetic_atom": 2.3}, {"order": "spins opposed in none of the V1–V2 pairs at 3.15 Å, all of the V2–V3 pairs at 3.15 Å, half at 3.17 Å and half of the V3–V3 pairs at 4.45 Å (0.2 to 1.2 μB on only 4/5 of the V)", "energy_meV_per_magnetic_atom": 3.0}]}, "structure": {"cell": {"a": 4.473, "b": 6.337, "c": 13.378}, "sites": [["Ta", "4g", 0, 0.2501, 0], ["Ta", "8l", 0, 0.2504, 0.3341], ["V", "2b", 0, 0.5, 0.5], ["V", "4i", 0, 0, 0.1656], ["V", "4j", 0.5, 0, 0.3312], ["Ru", "2c", 0.5, 0.5, 0]], "relaxed_in": "r²SCAN", "starting_structure": "a calculated one from the Alexandria database"}, "ground_state": {"method": "r²SCAN", "program": "dft", "energy_above_hull_meV_per_atom": 73}, "notes_on_the_results": {"notes": ["Another order lies about as low in the rougher runs, and the net moment is small, so the kind of order isn't decided.", "By their coarse meshes of k-points, the list's energies can be several meV off.", "The polarisation is averaged over about 0.1 eV, and is negative since it favours the minority spin.", "Spins are opposed in all of the V1–V2 pairs at 3.15 Å and in all of the V2–V3 pairs at 3.15 Å.", "This is the lowest state found from 26 collinear starts. The list's distances and energies, per V, are from rougher runs with fewer k-points, on the structure relaxed from parallel spins. Some spins of a parallel start turned over by themselves, so there is no relaxed parallel state to compare with. The list leaves out further states, from +5.8 up."]}}